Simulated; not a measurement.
{"material": "amorphous SiO₂/largely crystalline HfO₂ with an oxide layer of 75% Sc and 25% Mo", "family": "dipole layers between amorphous silica and largely crystalline hafnia", "design": {"dopant": "Sc", "codopant": "Mo", "share": 25}, "added_cations_1e14_per_cm2": {"Mo": 1.81, "Sc": 5.44}, "method": "Learned potentials made this structure. NEP89 quenched the two films, and PET-MAD relaxed them, and then, with every mass set to 25 u, melted the middle of the stack at 5000 K, held it at 3200 K for 4.5 ps, cooled it to 1400 K in 9 ps and then to 100 K, and relaxed it. r²SCAN at 500 eV (PAW, Γ point, dipole correction) then relaxed it for up to 12 steps, towards 0.12 eV/Å. Atoms tagged 0 stayed where the potentials put them, and those tagged 2 moved as one body. The undoped stacks' and crystalline oxides' values were calculated beforehand in the DFT code, with the same PAW files. A threshold shift is the vacuum step of a blank, which is the same stack with a layer of HfO₂, less this stack's.", "check_against_measurements": "This method missed its check: for six elements, differences between mean shifts were 0.32 V off, where 0.25 was allowed and predicting no change gives 0.44. That supports a large change's direction, and not its size. The other quantities are unchecked. No measured shift was compared for Mo. Measured with Sc alone, in other stacks: −0.05 V for a whole film of its oxide, with fixed charge taken out (Adachi et al., ECS Transactions 11(4), 157, 2007).", "limits": "There is no silicon channel, gate metal or fixed charge, and the layer was put at the interface by hand. The potentials have no explicit long-range electrostatics. PET-MAD's energies favour large dipoles more than r²SCAN's do, so it probably exaggerates differences between layers. The slab's free faces can set its gap. The melt's height is fixed by an assumed volume for each oxide, which the added thickness mostly repeats.", "note": "This is one small glass. Its step scatters from glass to glass by 0.6 to 1.2 V, depending on the layer, so only the mean of many is a prediction. A state's shares are as the DFT code divides it among the atoms, and another division would give other shares.", "zero_of_the_shifts": "The blank only adds HfO₂ to HfO₂, which should shift nothing, yet its vacuum step lies 0.26 ± 0.05 V from that of the stack with no layer, for an unknown cause. So the zero of these shifts is unsure by about that much, and those from the blank were mostly more negative than the measured ones. This layer's mean shift is negative from the blank and positive from the stack with no layer, so the calculation doesn't show which way it moves a threshold.", "threshold_shift_of_all_cells_V": {"mean": -0.052, "standard_error": 0.078, "cells": 125, "mean_from_the_stack_with_no_layer": 0.204}, "r2SCAN": {"vacuum_step_hafnia_less_silica_eV": -1.478, "slab_gap_eV": 3.112, "highest_filled_state_shares": {"Si": 0.04, "O": 0.94, "Hf": 0.0, "Sc": 0.02, "Mo": 0.01}, "lowest_empty_state_shares": {"Si": 0.0, "O": 0.37, "Hf": 0.05, "Sc": 0.03, "Mo": 0.56}, "threshold_shift_V": 0.005, "largest_force_left_eV_per_angstrom": 0.112, "dopants": {"Mo": {"effective_coordination_number": 4.1, "oxygen_bond_angstrom": 1.813, "share_of_its_oxygens_on_Si": 0.0, "share_of_its_oxygens_on_Hf": 0.67}, "Sc": {"effective_coordination_number": 5.35, "oxygen_bond_angstrom": 2.099, "share_of_its_oxygens_on_Si": 0.42, "share_of_its_oxygens_on_Hf": 0.58}}, "Si_O_Si_bridges": 43, "oxygens_on_one_Si": 11, "O_O_bonds": 0}, "structure_from_the_learned_potentials": {"cell_angstrom": [10.5, 10.5, 29.0], "elements": "Si Si O O O O O Si O O Si O O O Si O O O Si O O Si Si O O O O Si O O O O Si O Si O Si O Si O O O O O Si O Si Si Si O O Si Si O O O O O O Si O O O O O Si O Si Si O Si O O O O Hf O Hf Hf Hf O O O O O O Hf Hf Hf O O O Hf Hf Hf O O O O O Hf O O O O Hf Hf O O Hf O Hf O O O Hf Hf O O O Hf Hf O O Hf O Hf Hf O Hf O Hf O O O O O O O O O O O O Sc Sc O Sc O O O O O O O O O O Mo O Sc O O Mo Sc O Sc", "tags": "00011101010000001100100100011011000111101101111110000000010110110001011022212212211211211212211211212222111122221212121212111122212211111111222211111111111111111111111", "positions_angstrom": [[7.484, 8.54, 6.288], [7.099, 0.85, 6.276], [1.597, 6.34, 5.946], [5.89, 1.86, 11.781], [4.317, 4.019, 12.029], [8.408, 1.093, 11.207], [4.735, 9.194, 8.954], [3.177, 8.121, 11.728], [6.748, 2.186, 5.41], [10.353, 2.798, 11.661], [2.865, 2.581, 6.413], [6.34, 3.605, 7.521], [8.898, 7.745, 6.335], [1.711, 3.65, 5.976], [1.023, 4.974, 6.587], [5.766, 0.5, 7.176], [1.968, 5.118, 12.375], [6.822, 9.942, 12.43], [5.43, 6.338, 6.052], [4.28, 2.982, 5.773], [7.437, 5.293, 12.397], [6.027, 9.98, 8.427], [9.657, 0.68, 8.107], [6.288, 7.362, 11.292], [5.428, 6.012, 7.667], [2.886, 7.628, 7.902], [1.308, 4.886, 8.189], [3.347, 5.124, 11.432], [0.516, 6.625, 10.966], [9.919, 5.189, 6.395], [6.514, 0.219, 9.779], [10.418, 6.653, 13.743], [6.574, 5.019, 8.303], [10.076, 2.051, 8.901], [5.82, 3.424, 5.98], [1.622, 3.019, 10.052], [6.836, 0.652, 11.307], [1.878, 7.797, 12.692], [0.918, 6.393, 12.537], [6.456, 7.503, 5.622], [3.328, 4.837, 9.817], [8.553, 6.687, 10.37], [7.07, 8.876, 7.836], [3.857, 6.662, 11.578], [7.185, 6.089, 10.995], [6.535, 5.005, 9.911], [8.258, 9.6, 13.482], [4.913, 2.708, 12.788], [9.594, 0.012, 10.929], [3.097, 2.569, 8.012], [2.08, 8.963, 5.816], [1.762, 10.338, 6.647], [2.645, 7.499, 6.298], [8.332, 1.097, 7.296], [2.472, 10.2, 8.091], [7.482, 9.965, 5.476], [10.321, 6.966, 8.346], [2.639, 8.72, 10.34], [4.007, 6.961, 5.608], [9.971, 6.192, 9.818], [4.073, 9.11, 12.632], [2.395, 1.121, 5.892], [9.536, 10.101, 9.348], [9.855, 4.56, 9.745], [0.201, 0.15, 6.976], [9.241, 6.435, 7.225], [7.943, 5.784, 7.916], [10.472, 3.104, 10.111], [3.154, 8.936, 8.824], [9.232, 9.365, 12.084], [2.415, 3.837, 8.925], [5.884, 4.93, 5.324], [5.48, 4.104, 21.66], [5.482, 7.605, 21.653], [8.007, 0.611, 21.854], [3.006, 5.976, 18.453], [8.004, 7.609, 21.851], [4.223, 0.604, 23.237], [8.007, 9.331, 18.365], [9.473, 4.107, 23.249], [2.753, 7.601, 21.844], [3.075, 9.638, 16.39], [6.286, 2.346, 19.84], [0.233, 0.617, 21.656], [9.47, 7.559, 17.634], [1.409, 5.677, 19.795], [4.225, 4.102, 23.242], [0.208, 7.62, 19.408], [3.764, 10.436, 14.408], [5.513, 2.356, 23.617], [9.216, 4.027, 17.995], [0.229, 4.104, 21.666], [9.473, 7.608, 23.238], [8.071, 5.782, 18.194], [10.441, 3.993, 19.638], [3.074, 2.35, 23.672], [1.026, 0.118, 17.856], [1.204, 2.388, 19.924], [0.265, 9.359, 23.6], [7.659, 2.032, 16.291], [1.642, 9.355, 22.133], [0.231, 7.603, 21.655], [2.757, 0.607, 21.846], [3.074, 9.352, 23.658], [4.104, 9.079, 19.278], [10.493, 0.646, 19.579], [5.332, 4.225, 19.507], [10.236, 1.503, 13.766], [8.324, 5.862, 23.67], [9.477, 0.608, 23.24], [5.484, 0.614, 21.658], [1.637, 2.354, 22.146], [4.82, 1.171, 15.459], [5.513, 9.355, 23.604], [9.152, 2.404, 19.949], [6.889, 5.857, 22.142], [6.966, 4.923, 14.233], [8.005, 4.108, 21.863], [5.607, 6.431, 14.422], [3.075, 5.857, 23.668], [5.415, 7.581, 19.525], [6.892, 9.359, 22.141], [10.365, 2.324, 16.261], [7.715, 6.106, 16.004], [6.523, 0.327, 15.887], [6.687, 4.184, 18.02], [4.222, 7.602, 23.232], [1.637, 5.852, 22.145], [8.326, 9.358, 23.669], [7.84, 2.402, 18.351], [0.264, 5.859, 23.616], [6.889, 2.358, 22.148], [6.647, 9.324, 20.004], [6.696, 5.793, 19.968], [1.855, 7.764, 18.145], [7.612, 9.065, 16.352], [5.366, 9.178, 14.984], [4.15, 6.032, 20.017], [6.896, 7.535, 18.161], [8.962, 0.642, 18.198], [8.325, 2.357, 23.676], [5.513, 5.856, 23.609], [0.265, 2.354, 23.619], [2.754, 4.103, 21.86], [1.32, 1.765, 12.55], [5.983, 7.499, 16.137], [5.81, 3.344, 13.983], [5.844, 8.014, 13.052], [9.43, 5.939, 19.689], [9.68, 9.313, 14.529], [3.738, 4.146, 18.322], [7.686, 8.118, 13.919], [8.749, 3.819, 14.531], [6.439, 0.381, 17.942], [1.451, 9.475, 20.013], [1.851, 0.076, 13.899], [3.471, 0.795, 18.571], [4.549, 6.95, 17.556], [9.196, 2.177, 15.049], [9.466, 9.214, 19.752], [5.221, 0.382, 19.565], [0.638, 0.212, 11.44], [7.92, 0.527, 14.335], [2.597, 9.804, 18.092], [0.571, 9.342, 13.182], [3.623, 1.739, 13.109], [9.094, 7.624, 15.466]]}, "structure_after_r2SCAN": {"cell_angstrom": [10.5, 10.5, 29.0], "elements": "Si Si O O O O O Si O O Si O O O Si O O O Si O O Si Si O O O O Si O O O O Si O Si O Si O Si O O O O O Si O Si Si Si O O Si Si O O O O O O Si O O O O O Si O Si Si O Si O O O O Hf O Hf Hf Hf O O O O O O Hf Hf Hf O O O Hf Hf Hf O O O O O Hf O O O O Hf Hf O O Hf O Hf O O O Hf Hf O O O Hf Hf O O Hf O Hf Hf O Hf O Hf O O O O O O O O O O O O Sc Sc O Sc O O O O O O O O O O Mo O Sc O O Mo Sc O Sc", "tags": "00011101010000001100100100011011000111101101111110000000010110110001011022212212211211211212211211212222111122221212121212111122212211111111222211111111111111111111111", "positions_angstrom": [[7.484, 8.54, 6.288], [7.099, 0.85, 6.276], [1.597, 6.34, 5.946], [5.913, 1.772, 11.776], [4.393, 4.016, 11.967], [8.437, 1.046, 11.182], [4.735, 9.194, 8.954], [3.046, 8.083, 11.709], [6.748, 2.186, 5.41], [10.337, 2.848, 11.667], [2.865, 2.581, 6.413], [6.34, 3.605, 7.521], [8.898, 7.745, 6.335], [1.711, 3.65, 5.976], [1.023, 4.974, 6.587], [5.766, 0.5, 7.176], [1.998, 5.054, 12.379], [6.835, 9.768, 12.233], [5.43, 6.338, 6.052], [4.28, 2.982, 5.773], [7.506, 5.182, 12.286], [6.027, 9.98, 8.427], [9.657, 0.68, 8.107], [6.211, 7.217, 11.142], [5.428, 6.012, 7.667], [2.886, 7.628, 7.902], [1.308, 4.886, 8.189], [3.362, 5.094, 11.424], [0.513, 6.512, 10.965], [9.919, 5.189, 6.395], [6.534, 0.27, 9.716], [10.395, 6.326, 13.763], [6.574, 5.019, 8.303], [10.076, 2.051, 8.901], [5.82, 3.424, 5.98], [1.604, 3.02, 10.055], [6.868, 0.594, 11.256], [1.74, 7.781, 12.687], [0.892, 6.286, 12.536], [6.456, 7.503, 5.622], [3.323, 4.829, 9.81], [8.553, 6.69, 10.344], [7.07, 8.876, 7.836], [3.792, 6.657, 11.607], [7.207, 6.01, 10.929], [6.569, 4.899, 9.888], [8.257, 9.365, 13.278], [4.896, 2.65, 12.71], [9.626, -0.014, 10.855], [3.097, 2.569, 8.012], [2.08, 8.963, 5.816], [1.762, 10.338, 6.647], [2.645, 7.499, 6.298], [8.332, 1.097, 7.296], [2.472, 10.2, 8.091], [7.482, 9.965, 5.476], [10.321, 6.966, 8.346], [2.563, 8.676, 10.306], [4.007, 6.961, 5.608], [9.962, 6.168, 9.796], [3.99, 9.077, 12.545], [2.395, 1.121, 5.892], [9.528, 10.064, 9.29], [9.815, 4.542, 9.687], [0.201, 0.15, 6.976], [9.241, 6.435, 7.225], [7.943, 5.784, 7.916], [10.447, 3.113, 10.105], [3.154, 8.936, 8.824], [9.298, 9.276, 11.935], [2.407, 3.83, 8.923], [5.884, 4.93, 5.324], [5.423, 3.769, 21.346], [5.425, 7.269, 21.34], [7.95, 0.276, 21.54], [2.972, 5.636, 18.106], [7.948, 7.274, 21.537], [4.166, 0.269, 22.924], [7.979, 9.025, 18.109], [9.416, 3.772, 22.935], [2.696, 7.266, 21.53], [3.062, 9.339, 16.113], [6.242, 2.032, 19.563], [0.176, 0.282, 21.342], [9.46, 7.233, 17.364], [1.381, 5.343, 19.46], [4.168, 3.767, 22.929], [0.183, 7.293, 19.091], [3.753, 10.326, 14.302], [5.456, 2.021, 23.303], [9.187, 3.713, 17.71], [0.172, 3.769, 21.352], [9.416, 7.272, 22.924], [8.038, 5.464, 17.928], [10.429, 3.675, 19.322], [3.017, 2.015, 23.358], [0.983, -0.224, 17.537], [1.185, 2.054, 19.614], [0.208, 9.024, 23.286], [7.712, 1.775, 16.053], [1.585, 9.02, 21.819], [0.174, 7.268, 21.342], [2.7, 0.272, 21.533], [3.018, 9.017, 23.344], [4.068, 8.766, 18.986], [10.475, 0.326, 19.266], [5.282, 3.896, 19.186], [10.168, 1.143, 13.494], [8.267, 5.527, 23.357], [9.42, 0.273, 22.927], [5.427, 0.279, 21.344], [1.58, 2.019, 21.832], [4.873, 1.019, 15.296], [5.456, 9.02, 23.291], [9.133, 2.089, 19.663], [6.832, 5.522, 21.829], [6.968, 4.756, 14.077], [7.948, 3.772, 21.549], [5.588, 6.261, 14.199], [3.018, 5.522, 23.355], [5.365, 7.253, 19.222], [6.835, 9.024, 21.827], [10.435, 2.137, 15.919], [7.697, 5.838, 15.767], [6.544, 0.076, 15.661], [6.658, 3.864, 17.728], [4.165, 7.267, 22.919], [1.58, 5.516, 21.831], [8.269, 9.023, 23.355], [7.816, 2.089, 18.103], [0.207, 5.524, 23.303], [6.832, 2.023, 21.834], [6.594, 9.003, 19.709], [6.648, 5.47, 19.663], [1.835, 7.445, 17.845], [7.596, 8.787, 16.107], [5.364, 8.997, 14.798], [4.097, 5.697, 19.684], [6.879, 7.229, 17.892], [8.945, 0.329, 17.912], [8.268, 2.022, 23.363], [5.456, 5.521, 23.296], [0.208, 2.019, 23.306], [2.697, 3.768, 21.546], [1.356, 1.799, 12.44], [5.965, 7.281, 15.901], [5.766, 3.22, 13.949], [5.766, 7.881, 12.88], [9.4, 5.614, 19.41], [9.659, 9.062, 14.365], [3.713, 3.817, 17.98], [7.676, 7.882, 13.657], [8.728, 3.541, 14.239], [6.44, 0.113, 17.7], [1.428, 9.152, 19.699], [1.872, 0.178, 13.873], [3.417, 0.486, 18.293], [4.526, 6.654, 17.275], [9.19, 1.929, 14.794], [9.446, 8.891, 19.466], [5.166, 0.064, 19.277], [0.678, 0.247, 11.302], [7.92, 0.283, 14.132], [2.561, 9.486, 17.819], [0.559, 9.523, 13.134], [3.577, 1.729, 12.958], [9.125, 7.332, 15.208]]}, "run_times": ["melt and quench of 2 cells with the learned potential PET-MAD, 64 runs (167 atoms): 2,486 to 5,265 s each on 4 vCPUs (AMD EPYC, Intel Xeon).", "r²SCAN relaxation, 127 runs (167 atoms): 100 to 968 s each on 16 vCPUs (AMD EPYC, Intel Xeon).", "HSE06 single point, 4 runs (167 atoms): 435 to 449 s each on 16 vCPUs (AMD EPYC)."]}